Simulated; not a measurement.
{"formula": "Mg4AlSn", "space_group": "P4/mmm", "property": "Bader charges", "method": {"name": "r²SCAN, with Bader's analysis of the density", "program": "our DFT code", "known_error": "In our tests on over 100 crystals, our DFT code's and VASP's mean charges of an element differed by 0.01 e in the median, and by about 0.3 e at most, in perchlorates, where our DFT code's match a calculation with all the electrons."}, "notes": ["A Bader charge is not an oxidation state: in a salt it's usually smaller, and in an alloy it also counts how the atoms share the space.", "Our own script averages the atoms' charges, and gives any maximum of the density on a bond between two like atoms of a non-metal or metalloid to those atoms.", "Electrons between the atoms, as in an electride, count as an atom's unless the density has a maximum there.", "The values leave out spin–orbit coupling."], "values": {"mean_charges_e": {"Mg": 1.45, "Al": -2.94, "Sn": -2.85}, "mean_basin_volumes_Å3": {"Mg": 8.8, "Al": 56.4, "Sn": 58.8}}, "structure": {"cell": {"a": 4.707, "c": 6.785}, "sites": [["Mg", "4i", 0, 0.5, 0.2433], ["Al", "1a", 0, 0, 0], ["Sn", "1d", 0.5, 0.5, 0.5]], "relaxed_in": "r²SCAN", "starting_structure": "a calculated one from the Alexandria database"}, "ground_state": {"method": "r²SCAN", "program": "our DFT code", "energy_above_hull_meV_per_atom": 89, "magnetic_order": "none"}, "run_times": {"this_property": ["Our DFT code, r²SCAN single point with Bader charges (6 atoms, 576 k-points): 19 s on 4 vCPUs (Intel Xeon)."]}}